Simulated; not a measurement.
{"formula": "Nb3Ge", "space_group": "Pm-3n", "property": "relaxed structure and ground state", "method": {"name": "r²SCAN", "program": "VASP 6.6.1", "in_general": "The crystal is relaxed with density functional theory in VASP, a plane-wave PAW code, using r²SCAN, a meta-GGA functional, with spin. DFT starts from a learned potential's guess (PET-MAD or PET-OMat) where that lies near the starting structure, and from the starting structure too where the guess goes far. A few collinear magnetic orders are tried wherever a moment survives, and the relaxation keeps the starting symmetry unless such an order lowers it. All this is at 0 K, for perfectly ordered crystals, without zero-point energy, spin–orbit coupling, a Hubbard U or long-range dispersion forces. VASP gives the energies, forces and stresses, and our own optimiser moves the atoms and the cell, with the stress corrected for the finite cutoff."}, "caution": "Some of these results are doubtful; see the notes after them.", "values": {"volume_Å3_per_atom": 17.01, "density_g_per_cm3": 8.57, "formation_energy_eV_per_atom": -0.337, "cohesive_energy_eV_per_atom": 6.11, "band_gap_eV": 0.0, "magnetic_order": "ferromagnetic", "net_spin_moment_μB_per_formula_unit": 0.56, "largest_atomic_spin_moment_μB": 0.1}, "structure": {"cell": {"a": 5.144}, "sites": [["Nb", "6c", 0.25, 0, 0.5], ["Ge", "2a", 0, 0, 0]], "relaxed_in": "r²SCAN", "starting_structure": "a calculated one from the Materials Project", "before_relaxation": {"space_group": "Pm-3n", "cell": {"a": 5.172}, "sites": [["Nb", "6c", 0.25, 0, 0.5], ["Ge", "2a", 0, 0, 0]]}}, "notes_on_the_results": {"notes": ["Relaxed Nb₃Ge: space group Pm-3n, 8 atoms in the primitive cell, 17.01 Å³ per atom, 8.57 g/cm³", "Neighbours: Nb has 10 Nb (2 at 2.57 and 8 at 3.15 Å) and 4 Ge at 2.88 Å. Ge has 12 Nb at 2.88 Å [icosahedron].", "Formation energy: −0.337 eV per atom, from bcc Nb (space group Im-3m) and Ge (space group Fd-3m).", "Magnetism: undecided, since the lowest states are too close to rank with confidence. One has no moments, and the results here are for another, which is ferromagnetic, with a net moment of 0.56 μB per formula unit (μ₀M = 0.096 T). The moments within atomic spheres, whose radii are about 0.4 of each atom's shortest bond and so grow with it, are Nb 0.10 μB. DFT often gives a metal weak moments that the real one lacks, so these may not be real.", "This is the lowest state found from seven collinear starts. On the structure relaxed from parallel spins, rougher runs with fewer k-points give the states these energies in meV per Nb: parallel, −1.5; no moments, 0. With the full k-points, and relaxed only where that promised a gain, the best other state lies 1.6 meV per Nb higher.", "Band gap (r²SCAN): none, so it is a metal. The density of states at the Fermi level, averaged over about 0.1 eV, is 1.32 per eV per atom. Its spin polarisation is 13%, in favour of the minority spin."]}, "run_times": {"this_calculation": ["VASP, r²SCAN single point, 8 runs: from 81 s (8 atoms, 32 k-points, spin-polarised, light settings) to 19 min (16 atoms, 128 k-points, spin-polarised, light settings) on 4 vCPUs, summing to 41 min.", "VASP, r²SCAN single point, 2 runs (16 atoms, 128 k-points, spin-polarised, light settings): 6.4 to 7.1 min each on 16 vCPUs.", "The learned potential PET-OMat, finite-difference Hessian to precondition DFT's relaxation, 2 runs (8 atoms): 7 to 9 s each on 4 vCPUs (AMD EPYC).", "VASP, r²SCAN relaxation, 2 runs (8 atoms, 128 k-points, spin-polarised, 2 steps): 7.5 to 9.2 min each on 4 vCPUs.", "VASP, r²SCAN single point with band energies (8 atoms, 500 k-points, bands at 44 k-points, spin-polarised): 5.5 min on 16 vCPUs (AMD EPYC).", "Together these used 9.0 vCPU-hours."]}}